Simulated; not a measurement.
{"formula": "HfGa3", "space_group": "I4/mmm", "property": "core-level shift in X-ray photoemission", "of": {"line": "Hf 4f", "reference": "hafnium, in space group 194"}, "method": {"name": "r²SCAN without spin–orbit coupling, with a core electron lifted to the Fermi level on one atom in a supercell of 36 atoms, and the valence electrons relaxed (ΔSCF). Our own script subtracts the reference crystal's result", "program": "VASP 6.6.1", "known_error": "In our tests on 43 lines of metals it missed the measured shifts by 0.3 eV on average, and Pd's and Pt's in intermetallics were about 0.6 too high."}, "notes": ["A positive shift is a higher binding energy than the reference's. The initial-state part is from the level's depth in the ground state, and the screening part is positive where the hole is screened less well than in the reference. Satellites, vibrations and surfaces are left out.", "The level's depth is from the crystal's own cell, and the screening part from two runs of the supercell with the same settings, with the hole and without. There the hole's atom is a species of its own, and the others may have softer PAW files.", "The reference was calculated at its measured structure."], "structure": {"cell": {"a": 3.858, "c": 9.023}, "sites": [["Hf", "2a", 0, 0, 0], ["Ga", "2b", 0, 0, 0.5], ["Ga", "4d", 0, 0.5, 0.25]], "relaxed_in": "r²SCAN", "starting_structure": "a measured one from the Crystallography Open Database"}, "values": {"binding_energy_from_the_fermi_level_eV": 14.23, "binding_energy_shift_eV": 0.03, "initial_state_part_eV": -0.07, "screening_part_eV": 0.09, "counted_from": "the Fermi level", "reference_counted_from": "the Fermi level"}, "ground_state": {"method": "r²SCAN", "program": "our DFT code", "energy_above_hull_meV_per_atom": 0, "magnetic_order": "none"}, "run_times": {"this_property": ["VASP, r²SCAN ground state with its core levels, 2 runs: 29 s (2 atoms, 5,733 k-points) and 90 s (4 atoms, 3,200 k-points) on 16 vCPUs (AMD EPYC).", "VASP, r²SCAN ΔSCF core-level binding energy from a ground state and a core-hole run, 2 runs (36 atoms): 3.7 min (45 k-points) and 8.0 min (48 k-points) on 16 vCPUs (AMD EPYC).", "Together these used 3.6 vCPU-hours.", "Its runs, timed or not, include those on its reference."]}}